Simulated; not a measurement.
{"formula": "Pb2Pa2S7", "space_group": "Imm2", "property": "orbital make-up of the electronic states", "method": {"name": "r²SCAN, with Löwdin's projections of the states", "program": "our DFT code", "known_error": "In our tests on 61 crystals, our DFT code and VASP agreed within 0.05 eV on a centre and 1 point on a share nine times in ten, but another choice of orbitals often changes a share by 10 to 60% of itself, and typically moves a centre by 0.1 eV, or by 0.3 for an early metal's d and 0.7 for a metal's p."}, "notes": ["Our DFT code projects the states on free atoms' orbitals, made orthogonal by Löwdin's method, and our own script averages over energy, so counts and shares are approximate.", "A shell's centre is the mean energy of the middle 80% of its filled states, over all its element's atoms, and its marks are the means around their 10% and 90% points. Its count includes its share of the bonds, so a formally empty shell has one too.", "Energies are from the valence-band top, and states are counted down to −12 eV, or −17 for Pb 6s, Pb 6p, Pa 6d and S 3p. A shell may have gaps between its marks, so its centre is a mean and needn't be a level. Weight in a distant band can pull a mark far out, and the centre too.", "In reality the 5f states of Pa are much changed by spin–orbit coupling and by correlation, which are left out, so their figures are only a rough guide.", "The shares of the highest filled and the lowest empty state are means over any states that are degenerate with them. Those within 0.3 eV can differ, since a flatter band nearby can outweigh that state.", "The rest of the states lies in shells that aren't named, such as most elements' outer s, or in no orbital, as between the atoms. Most metals' empty p shells aren't projected on, so their neighbours' counts and shares take in part of that weight.", "The d shell of Pa is wide enough to take in part of the neighbours' states, so its weight in the filled states can be too high.", "These states are calculated without spin–orbit coupling, which would split Pb 6p.", "The remaining notes are on the crystal's structure and ground state.", "Few compounds of Pa have been made, so a missing competing phase is likelier than usual.", "Without spin–orbit coupling, the gap in r²SCAN of a compound of Pb, Bi or Po can be far wider than the real one, as it is in PbTe and Bi₂Te₃.", "With spin–orbit coupling a gap in r²SCAN is usually too narrow, so it needn't be nearer the real one than the gap without."], "structure": {"cell": {"a": 3.9, "b": 15.024, "c": 8.713}, "sites": [["Pb", "2a", 0, 0, 0], ["Pb", "2b", 0, 0.5, 0.0144], ["Pa", "4d", 0, 0.243, 0.24], ["S", "2a", 0, 0, 0.3032], ["S", "4d", 0, 0.1345, 0.7268], ["S", "4d", 0, 0.3161, 0.9327], ["S", "4d", 0, 0.344, 0.5549]], "relaxed_in": "r²SCAN", "starting_structure": "a calculated one from the Alexandria database"}, "values": {"filled_shells": {"Pb 6s": {"electrons_per_atom": 1.9, "centre_eV": -7.03, "lower_mark_eV": -10.1, "upper_mark_eV": -1.6}, "Pb 6p": {"electrons_per_atom": 1.5, "centre_eV": null, "lower_mark_eV": null, "upper_mark_eV": -1.3}, "Pa 6d": {"electrons_per_atom": 2.6, "centre_eV": null, "lower_mark_eV": null, "upper_mark_eV": -1.8}, "Pa 5f": {"electrons_per_atom": 1.6, "centre_eV": -1.89, "lower_mark_eV": -3.6, "upper_mark_eV": -0.8}, "S 3p": {"electrons_per_atom": 4.4, "centre_eV": -2.56, "lower_mark_eV": -4.6, "upper_mark_eV": -0.9}}, "shares_within_0.3_eV_of_the_valence_band_top_percent": {"S 3p": 85, "Pa 5f": 8, "Pb 6s": 2, "Pa 6d": 2, "Pb 6p": 1, "the rest": 2}, "shares_within_0.3_eV_of_the_conduction_band_bottom_percent": {"Pa 5f": 90, "Pa 6d": 3, "S 3p": 3, "Pb 6p": 2, "the rest": 2}, "shares_of_the_highest_filled_state_percent": {"S 3p": 92, "Pa 6d": 2, "Pa 5f": 2, "Pb 6s": 1, "the rest": 2}, "shares_of_the_lowest_empty_state_percent": {"Pa 5f": 92, "Pb 6p": 4, "S 3p": 2, "Pa 6d": 1, "the rest": 2}}, "ground_state": {"method": "r²SCAN", "program": "our DFT code", "energy_above_hull_meV_per_atom": 26, "magnetic_order": "none"}, "notes_on_the_results": {"notes": ["Part of Pb 6p lies far down, among the s bands, which pull its lower mark down to −12.4 eV, and can pull its centre too, which comes out at −4.41 eV, so neither is given as a value.", "Part of Pa 6d lies far down, among the s bands, which pull its lower mark down to −12.5 eV, and can pull its centre too, which comes out at −5.05 eV, so neither is given as a value."]}, "run_times": {"this_property": ["Our DFT code, r²SCAN single point with density of states (11 atoms, 8×8×8 k-mesh, 15×15×15 k-mesh for the density of states): 2.0 min on 16 vCPUs (Intel Xeon)."]}}